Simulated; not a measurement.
{"material": "amorphous SiO₂/largely crystalline HfO₂ with an oxide layer of Po", "family": "dipole layers between amorphous silica and largely crystalline hafnia", "design": {"dopant": "Po", "codopant": null, "share": 50}, "added_cations_1e14_per_cm2": {"Po": 7.26}, "method": "Learned potentials made this structure. NEP89 quenched the two films, and PET-MAD relaxed them, and then, with every mass set to 25 u, melted the middle of the stack at 5000 K, held it at 3200 K for 4.5 ps, cooled it to 1400 K in 9 ps and then to 100 K, and relaxed it. r²SCAN at 500 eV (PAW, Γ point, dipole correction) then relaxed it for up to 12 steps, towards 0.12 eV/Å. Atoms tagged 0 stayed where the potentials put them, and those tagged 2 moved as one body. The undoped stacks' and crystalline oxides' values were calculated beforehand in the DFT code, with the same PAW files. A threshold shift is the vacuum step of a blank, which is the same stack with a layer of HfO₂, less this stack's.", "check_against_measurements": "This method missed its check: for six elements, differences between mean shifts were 0.32 V off, where 0.25 was allowed and predicting no change gives 0.44. That supports a large change's direction, and not its size. The other quantities are unchecked. No measured shift was compared for Po.", "limits": "There is no silicon channel, gate metal or fixed charge, and the layer was put at the interface by hand. The potentials have no explicit long-range electrostatics. PET-MAD's energies favour large dipoles more than r²SCAN's do, so it probably exaggerates differences between layers. The slab's free faces can set its gap. The melt's height is fixed by an assumed volume for each oxide, which the added thickness mostly repeats.", "note": "This is one small glass. Its step scatters from glass to glass by 0.6 to 1.2 V, depending on the layer, so only the mean of many is a prediction. A state's shares are as the DFT code divides it among the atoms, and another division would give other shares.", "zero_of_the_shifts": "The blank only adds HfO₂ to HfO₂, which should shift nothing, yet its vacuum step lies 0.26 ± 0.05 V from that of the stack with no layer, for an unknown cause. So the zero of these shifts is unsure by about that much, and those from the blank were mostly more negative than the measured ones.", "threshold_shift_of_all_cells_V": {"mean": -0.785, "standard_error": 0.059, "cells": 126, "mean_from_the_stack_with_no_layer": -0.517}, "r2SCAN": {"vacuum_step_hafnia_less_silica_eV": -0.785, "slab_gap_eV": 3.601, "highest_filled_state_shares": {"O": 0.95, "Si": 0.0, "Hf": 0.02, "Po": 0.02}, "lowest_empty_state_shares": {"O": 0.5, "Si": 0.02, "Hf": 0.04, "Po": 0.44}, "threshold_shift_V": 0.238, "largest_force_left_eV_per_angstrom": 0.317, "dopants": {"Po": {"effective_coordination_number": 3.94, "oxygen_bond_angstrom": 2.099, "share_of_its_oxygens_on_Si": 0.2, "share_of_its_oxygens_on_Hf": 0.52}}, "Si_O_Si_bridges": 43, "oxygens_on_one_Si": 10, "O_O_bonds": 0}, "structure_from_the_learned_potentials": {"cell_angstrom": [10.5, 10.5, 30.0], "elements": "O O Si Si O O O O O Si O O O Si Si Si O O Si O Si O O Si O Si O Si O O O O O O O Si Si O Si O Si Si Si O O O Si Si O Si O O O O Si O O Si O O O O O O Si O O O O O Si O Hf O O O O Hf Hf Hf O O O O O Hf O Hf O Hf O O O O Hf Hf O O Hf O O O Hf Hf Hf O O O O Hf O O Hf O O Hf Hf O O O O O O O O Hf O Hf O O O O Hf O O O Hf Hf O Hf O O Hf O Po O O O O O O O Po Po Po O O O O O Po O Po O O O Po Po", "tags": "010111000101001111101011001110110110000000100001010000011011101101010011221212221111212121112222121211121222112221121122122111121112122122211212111111111111111111111111", "positions_angstrom": [[4.548, 9.423, 6.518], [9.827, 3.444, 9.627], [1.286, 8.733, 9.127], [0.648, 2.533, 9.99], [3.836, 1.509, 13.695], [3.513, 0.869, 10.98], [8.358, 1.677, 8.688], [8.595, 7.397, 7.981], [8.01, 4.345, 7.793], [4.2, 6.59, 10.472], [7.079, 8.586, 6.028], [0.417, 1.45, 11.212], [4.397, 6.359, 8.905], [4.321, 5.8, 7.408], [5.547, 8.457, 12.342], [3.532, 0.377, 12.538], [8.871, 8.757, 10.12], [5.303, 4.346, 13.598], [9.338, 5.755, 11.978], [0.946, 1.65, 8.67], [9.352, 7.369, 9.429], [2.76, 8.645, 8.439], [5.878, 1.269, 9.875], [2.446, 3.808, 19.607], [8.089, 6.135, 5.802], [7.242, 4.876, 6.449], [9.864, 9.693, 12.341], [4.398, 1.889, 10.053], [8.055, 3.206, 16.878], [6.336, 0.711, 5.546], [4.752, 8.036, 10.965], [1.116, 2.054, 16.014], [6.229, 2.314, 7.585], [8.419, 4.563, 12.551], [3.029, 7.783, 14.088], [0.662, 1.818, 7.059], [0.393, 9.435, 6.452], [3.767, 2.085, 8.52], [6.037, 2.273, 5.988], [2.039, 2.406, 6.483], [8.977, 3.139, 8.257], [6.831, 1.205, 8.586], [0.731, 10.4, 11.733], [0.237, 0.528, 6.153], [6.647, 10.227, 7.965], [4.456, 2.57, 5.847], [3.451, 2.866, 7.102], [8.41, 9.546, 11.441], [1.895, 8.942, 6.01], [1.886, 4.963, 11.374], [9.952, 2.892, 6.974], [6.951, 3.549, 5.476], [3.434, 4.455, 7.385], [9.718, 8.455, 5.859], [8.378, 7.651, 6.394], [4.647, 3.118, 11.066], [1.758, 3.652, 10.374], [3.227, 8.516, 6.865], [7.128, 8.808, 12.123], [0.434, 5.274, 11.988], [1.967, 10.407, 12.811], [3.613, 6.975, 6.538], [9.186, 7.042, 12.928], [5.072, 5.535, 11.294], [6.135, 9.835, 6.468], [8.955, 6.156, 10.423], [0.512, 7.299, 9.304], [5.576, 7.258, 13.414], [0.296, 9.447, 8.065], [5.799, 5.492, 6.842], [4.564, 4.288, 12.192], [1.307, 9.54, 10.501], [1.508, 0.221, 22.994], [5.343, 8.975, 22.515], [1.444, 7.241, 20.882], [0.14, 0.225, 24.467], [6.54, 3.757, 20.919], [9.345, 1.97, 24.094], [1.508, 7.221, 22.993], [9.345, 8.969, 24.097], [2.938, 4.48, 12.531], [8.012, 0.558, 11.22], [7.056, 2.041, 13.875], [10.322, 9.806, 15.149], [5.388, 7.224, 24.473], [2.705, 0.536, 18.365], [8.2, 0.22, 24.522], [5.622, 5.543, 20.315], [2.62, 1.971, 22.71], [10.389, 5.607, 20.238], [0.554, 7.362, 15.088], [9.669, 5.088, 18.342], [0.141, 7.224, 24.467], [8.2, 3.721, 24.521], [4.093, 8.969, 24.098], [6.757, 7.221, 22.999], [6.368, 5.847, 15.854], [0.093, 5.477, 22.51], [2.392, 7.303, 18.98], [7.868, 1.971, 22.711], [8.38, 9.955, 17.398], [6.167, 9.276, 18.741], [10.314, 8.709, 20.408], [1.508, 3.721, 22.993], [5.097, 8.868, 20.286], [8.199, 7.22, 24.524], [5.388, 0.223, 24.472], [7.869, 5.472, 22.71], [6.797, 5.25, 18.795], [8.092, 3.708, 18.828], [7.871, 8.97, 22.711], [5.389, 3.723, 24.473], [4.092, 5.47, 24.099], [1.901, 5.221, 19.007], [1.42, 3.708, 20.905], [4.093, 1.97, 24.1], [0.194, 6.019, 16.801], [6.382, 7.335, 20.896], [0.094, 8.975, 22.51], [5.342, 5.476, 22.516], [3.188, 9.154, 19.111], [0.14, 3.722, 24.465], [2.948, 3.722, 24.521], [7.356, 8.75, 15.093], [1.08, 0.225, 20.759], [0.146, 1.975, 20.327], [4.876, 7.9, 16.186], [6.757, 0.22, 23.0], [8.919, 7.01, 16.192], [3.892, 0.948, 19.892], [9.243, 7.103, 20.767], [2.948, 0.22, 24.522], [5.363, 2.07, 20.434], [0.093, 1.976, 22.508], [2.621, 8.971, 22.707], [9.302, 1.752, 18.847], [9.344, 5.471, 24.095], [6.756, 3.721, 22.999], [5.342, 1.976, 22.515], [9.212, 8.165, 14.547], [8.961, 10.106, 20.365], [2.947, 7.221, 24.52], [7.65, 0.213, 19.073], [2.62, 5.471, 22.709], [7.295, 3.986, 15.177], [2.61, 6.273, 10.733], [1.733, 4.846, 16.142], [3.813, 0.724, 16.749], [0.318, 7.486, 18.712], [9.786, 2.136, 13.904], [4.037, 3.83, 19.938], [6.309, 0.21, 20.874], [9.903, 0.812, 16.528], [4.455, 6.35, 14.853], [5.218, 1.118, 15.226], [6.686, 2.029, 18.944], [5.527, 2.952, 15.941], [0.857, 10.43, 17.704], [4.716, 9.796, 12.818], [9.394, 3.775, 20.477], [6.928, 7.762, 16.81], [9.822, 4.666, 15.409], [0.92, 3.601, 14.733], [2.217, 7.249, 16.97], [4.214, 6.907, 19.763], [1.824, 2.426, 18.929], [8.471, 2.347, 12.407], [1.987, 8.724, 15.512]]}, "structure_after_r2SCAN": {"cell_angstrom": [10.5, 10.5, 30.0], "elements": "O O Si Si O O O O O Si O O O Si Si Si O O Si O Si O O Si O Si O Si O O O O O O O Si Si O Si O Si Si Si O O O Si Si O Si O O O O Si O O Si O O O O O O Si O O O O O Si O Hf O O O O Hf Hf Hf O O O O O Hf O Hf O Hf O O O O Hf Hf O O Hf O O O Hf Hf Hf O O O O Hf O O Hf O O Hf Hf O O O O O O O O Hf O Hf O O O O Hf O O O Hf Hf O Hf O O Hf O Po O O O O O O O Po Po Po O O O O O Po O Po O O O Po Po", "tags": "010111000101001111101011001110110110000000100001010000011011101101010011221212221111212121112222121211121222112221121122122111121112122122211212111111111111111111111111", "positions_angstrom": [[4.548, 9.423, 6.518], [9.812, 3.432, 9.634], [1.286, 8.733, 9.127], [0.652, 2.547, 9.984], [3.75, 1.563, 13.713], [3.486, 0.958, 10.986], [8.358, 1.677, 8.688], [8.595, 7.397, 7.981], [8.01, 4.345, 7.793], [4.183, 6.658, 10.455], [7.079, 8.586, 6.028], [0.492, 1.477, 11.208], [4.397, 6.359, 8.905], [4.321, 5.8, 7.408], [5.558, 8.573, 12.277], [3.519, 0.45, 12.537], [8.9, 8.741, 10.091], [5.302, 4.337, 13.525], [9.298, 5.748, 11.893], [0.946, 1.65, 8.67], [9.36, 7.354, 9.404], [2.76, 8.645, 8.439], [5.88, 1.281, 9.886], [2.4, 3.828, 19.343], [8.089, 6.135, 5.802], [7.242, 4.876, 6.449], [9.884, 9.687, 12.312], [4.4, 1.926, 10.042], [8.029, 3.286, 16.649], [6.336, 0.711, 5.546], [4.742, 8.111, 10.922], [0.848, 2.109, 15.824], [6.229, 2.314, 7.585], [8.404, 4.538, 12.427], [3.145, 7.999, 13.982], [0.662, 1.818, 7.059], [0.393, 9.435, 6.452], [3.767, 2.085, 8.52], [6.037, 2.273, 5.988], [2.039, 2.406, 6.483], [8.977, 3.139, 8.257], [6.831, 1.205, 8.586], [0.746, 10.432, 11.712], [0.237, 0.528, 6.153], [6.647, 10.227, 7.965], [4.456, 2.57, 5.847], [3.451, 2.866, 7.102], [8.464, 9.585, 11.371], [1.895, 8.942, 6.01], [1.864, 5.013, 11.316], [9.952, 2.892, 6.974], [6.951, 3.549, 5.476], [3.434, 4.455, 7.385], [9.718, 8.455, 5.859], [8.378, 7.651, 6.394], [4.676, 3.191, 10.999], [1.746, 3.705, 10.313], [3.227, 8.516, 6.865], [7.13, 8.959, 12.04], [0.412, 5.308, 11.946], [1.97, 10.415, 12.801], [3.613, 6.975, 6.538], [9.101, 7.064, 12.787], [5.034, 5.62, 11.312], [6.135, 9.835, 6.468], [8.937, 6.112, 10.332], [0.512, 7.299, 9.304], [5.656, 7.388, 13.36], [0.296, 9.447, 8.065], [5.799, 5.492, 6.842], [4.531, 4.335, 12.153], [1.319, 9.546, 10.494], [1.54, 0.311, 22.689], [5.375, 9.066, 22.21], [1.416, 7.346, 20.565], [0.172, 0.315, 24.162], [6.57, 3.834, 20.594], [9.377, 2.061, 23.789], [1.539, 7.312, 22.688], [9.377, 9.06, 23.792], [2.905, 4.504, 12.472], [8.193, 0.608, 11.061], [6.813, 1.894, 13.815], [10.352, 9.858, 14.994], [5.42, 7.314, 24.168], [2.591, 0.536, 18.347], [8.232, 0.311, 24.218], [5.656, 5.653, 20.039], [2.652, 2.061, 22.405], [10.385, 5.689, 19.971], [0.6, 7.43, 14.803], [9.651, 5.189, 18.089], [0.173, 7.314, 24.162], [8.232, 3.812, 24.216], [4.124, 9.06, 23.793], [6.789, 7.312, 22.694], [6.444, 5.922, 15.681], [0.125, 5.567, 22.205], [2.426, 7.297, 18.682], [7.9, 2.062, 22.406], [8.496, 9.72, 17.505], [6.153, 9.413, 18.501], [10.381, 8.841, 20.057], [1.54, 3.812, 22.688], [5.048, 8.973, 20.022], [8.231, 7.311, 24.219], [5.42, 0.313, 24.167], [7.901, 5.562, 22.405], [6.802, 5.365, 18.5], [8.063, 3.804, 18.561], [7.903, 9.061, 22.406], [5.421, 3.813, 24.168], [4.124, 5.561, 23.794], [1.879, 5.25, 18.736], [1.397, 3.765, 20.635], [4.125, 2.06, 23.795], [0.184, 6.066, 16.534], [6.407, 7.437, 20.587], [0.125, 9.066, 22.206], [5.374, 5.566, 22.211], [3.158, 9.138, 18.904], [0.172, 3.813, 24.16], [2.979, 3.812, 24.216], [7.46, 8.983, 15.067], [1.29, 0.317, 20.396], [0.036, 1.938, 20.065], [5.027, 8.08, 16.145], [6.789, 0.31, 22.695], [8.973, 7.125, 16.017], [3.997, 0.835, 19.736], [9.26, 7.276, 20.378], [2.98, 0.311, 24.217], [5.341, 2.172, 20.142], [0.125, 2.066, 22.203], [2.653, 9.062, 22.402], [9.249, 1.851, 18.493], [9.376, 5.561, 23.79], [6.788, 3.812, 22.694], [5.373, 2.067, 22.21], [9.218, 8.256, 14.361], [9.25, 10.556, 20.246], [2.979, 7.311, 24.215], [7.707, 0.33, 18.982], [2.652, 5.562, 22.404], [7.132, 4.078, 15.001], [2.589, 6.341, 10.71], [1.65, 4.816, 15.838], [3.629, 0.8, 16.674], [0.384, 7.585, 18.355], [9.522, 2.156, 13.624], [4.004, 3.823, 19.644], [6.42, 0.298, 20.614], [9.828, 0.81, 16.374], [4.543, 6.59, 14.857], [5.124, 1.22, 15.252], [6.662, 2.056, 18.652], [5.398, 3.081, 15.882], [0.739, 10.49, 17.598], [4.752, 9.917, 12.754], [9.406, 3.822, 20.181], [7.109, 7.978, 16.809], [9.712, 4.775, 15.13], [0.731, 3.621, 14.491], [2.341, 7.251, 16.671], [4.236, 6.959, 19.503], [1.787, 2.454, 18.684], [8.084, 2.364, 12.287], [1.958, 8.801, 15.34]]}, "run_times": ["melt and quench of 2 cells with the learned potential PET-MAD, 64 runs (168 atoms): 2,073 to 5,626 s each on 4 vCPUs (AMD EPYC, Intel Xeon).", "r²SCAN relaxation, 128 runs (168 atoms): 518 to 2,267 s each on 16 vCPUs (AMD EPYC, Intel Xeon).", "HSE06 single point, 4 runs (168 atoms): 678 to 897 s each on 16 vCPUs (AMD EPYC)."]}